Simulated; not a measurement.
{"formula": "TaNb2C3", "space_group": "C2/m", "property": "relaxed structure and formation energy", "method": {"name": "r²SCAN", "program": "dft", "known_error": "On alloys and other crystals with few anions or none in our tests, it missed measured formation enthalpies by 0.05 eV per atom and volumes by 1.5% on average. Its competing phases and elements may have used any of our builds. Put on one zero, their energies agreed within 0.13 meV per atom in nine of ten, but about one magnetic run in fifty ended in another state."}, "notes": ["A learned potential took the relaxation's first steps, and DFT finished it. No distortion of lower symmetry was looked for, except any that an order of spins or orbitals brings, so the crystal may be unstable against one.", "The values with spin–orbit coupling rest on a further run, with no atom moved. All the others leave it out.", "The hull is built from a list of measured and predicted phases of these elements, in the same method. Most of those were relaxed by a learned potential and then loosely by DFT, which in a few left the potential's cell as it was.", "In our tests the cohesive energies of 22 transition metals missed by 0.4 eV per atom on average, and a compound carries its elements' errors in proportion.", "The states at the Fermi level are averaged over about 0.1 eV.", "A label such as Nb1 counts that element's sites, in the structure's order.", "The formation energy is relative to bcc Ta, bcc Nb and graphite."], "values": {"formation_energy_eV_per_atom": -0.658, "energy_above_hull_meV_per_atom": 13, "cohesive_energy_eV_per_atom": 7.94, "band_gap_eV": 0.0, "states_at_fermi_level_per_eV_per_atom": 0.31, "unenhanced_sommerfeld_coefficient_mJ_per_K2_per_mol_of_atoms": 0.74, "density_g_per_cm3": 9.95, "volume_Å3_per_atom": 11.21, "magnetic_order": "none", "formation_energy_with_spin_orbit_eV_per_atom": -0.655, "band_gap_with_spin_orbit_eV": 0.0, "states_at_fermi_level_with_spin_orbit_per_eV_per_atom": 0.32, "dimensions_of_bonding": 3, "is_polar": false, "nearest_neighbours_Å": {"Ta–C": 2.22, "Nb–C": 2.24}, "neighbours": {"Ta": "6 C at 2.22 Å, 3 Ta (1 at 3.15 and 2 at 3.17 Å) and 9 Nb (6 at 3.16 and 3 at 3.17 Å) [TaC₆ octahedron]", "Nb1": "6 C at 2.24 Å, 6 Nb at 3.16 Å and 6 Ta (4 at 3.16 and 2 at 3.17 Å) [NbC₆ octahedron]", "Nb2": "6 C (2 at 2.24 and 4 at 2.25 Å), 8 Nb (6 at 3.16 and 2 at 3.18 Å) and 4 Ta at 3.16 Å [NbC₆ octahedron]", "Nb3": "6 C (4 at 2.24 and 2 at 2.25 Å), 8 Nb (1 at 3.14, 4 at 3.16 and 3 at 3.18 Å) and 4 Ta (2 at 3.16 and 2 at 3.17 Å) [NbC₆ octahedron]", "C1": "2 Ta at 2.22 Å and 4 Nb at 2.24 Å", "C2": "2 Ta at 2.22 Å and 4 Nb (2 at 2.24 and 2 at 2.25 Å)"}, "lowest_mixture_of_other_formulas": [{"formula": "TaNbC2", "space_group": "P6_3/mmc", "share_of_atoms": 0.667, "formation_energy_eV_per_atom": -0.686, "structure_is_from": "our own calculations"}, {"formula": "Nb6C5", "space_group": "C2/m", "share_of_atoms": 0.306, "formation_energy_eV_per_atom": -0.699, "structure_is_from": "the Materials Project"}, {"formula": "C", "share_of_atoms": 0.028}], "energy_above_that_mixture_meV_per_atom": 13}, "structure": {"cell": {"a": 5.48, "b": 9.494, "c": 5.483, "beta": 109.47}, "sites": [["Ta", "4g", 0, 0.3339, 0], ["Nb", "2a", 0, 0, 0], ["Nb", "2d", 0, 0.5, 0.5], ["Nb", "4h", 0, 0.1653, 0.5], ["C", "4i", 0.2535, 0, 0.753], ["C", "8j", 0.2498, 0.3318, 0.7531]], "relaxed_in": "r²SCAN", "before_relaxation": {"source": "a calculated one from the Alexandria database", "space_group": "C2/m", "cell": {"a": 5.505, "b": 9.556, "c": 5.508, "beta": 109.56}, "sites": [["Ta", "4g", 0, 0.3338, 0], ["Nb", "2a", 0, 0, 0], ["Nb", "2d", 0, 0.5, 0.5], ["Nb", "4h", 0, 0.1651, 0.5], ["C", "4i", 0.254, 0, 0.7535], ["C", "8j", 0.2498, 0.3315, 0.7536]]}}, "notes_on_the_results": {"notes": ["Through its 6 C, Ta shares edges with 3 Ta and 9 Nb, and corners with 6 Nb. Through its 6 C, Nb1 shares edges with 6 Ta and 6 Nb, and corners with 6 Nb (Nb–C–Nb 179°). Through their 6 C, Nb2 and Nb3 each share edges with 4 Ta and 8 Nb, and corners with 4 Ta and 2 Nb (Nb–C–Nb 179°).", "Another structure of this formula, one from our own calculations in space group P6_3/mcm, lies 7 meV per atom below the crystal. That structure has a formation energy of −0.665 eV per atom and 11.2 Å³ per atom, and is listed with 24 atoms in its primitive cell. On its own mesh of k-points, that structure's gap is zero in r²SCAN.", "No lower state came from starting with parallel spins."]}, "run_times": {"relaxation_and_ground_state": ["The learned potential PET-MAD, first guess at the structure, which DFT may not use (12 atoms): 15 s on 4 vCPUs (Intel Xeon).", "r²SCAN single point, 2 runs (12 atoms): 11 s (252 k-points, light settings) and 14 s (84 k-points, spin-polarised) on 4 vCPUs (AMD EPYC).", "r²SCAN single point, 3 runs (12 atoms): from 6 s (252 k-points, spin-polarised, light settings) to 12 s (9×9×9 k-mesh) on 16 vCPUs (AMD EPYC), summing to 25 s.", "r²SCAN relaxation, 2 runs (12 atoms): 12 s (288 k-points, 6 steps) and 18 s (9×9×9 k-mesh, 4 steps) on 16 vCPUs (AMD EPYC).", "r²SCAN single point with band energies (12 atoms, 7×7×7 k-mesh, bands at 476 k-points): 13 s on 16 vCPUs (AMD EPYC).", "r²SCAN single point with density of states (12 atoms, 135 k-points, 1,080-point k-mesh for the density of states): 12 s on 16 vCPUs (AMD EPYC).", "r²SCAN+SOC single point with density of states (12 atoms, 135 k-points, 1,080-point k-mesh for the density of states): 17 s on 16 vCPUs (AMD EPYC).", "Together these used 29 vCPU-minutes."]}}